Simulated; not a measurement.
{"formula": "UBr4F", "space_group": "I4/m", "property": "refractive index and optical absorption", "method": {"name": "r²SCAN+rVV10 by independent particles, moved to HSE06's gap, without excitons, local fields, phonons or spin–orbit coupling", "program": "dft", "known_error": "We have no test on magnets, and in our tests on 54 other crystals with direct gaps over 1.2 eV, it missed the refractive index measured below the gap by 3% on average."}, "notes": ["Spin–orbit coupling, which is left out, splits a partly filled f shell, and may change the gap and this spectrum markedly.", "The onsets share the error of HSE06's gap. We have no test on such magnets, and in our tests on four magnetic dioxides of actinides HSE06 missed the measured gap by 0.3 eV on average.", "The remaining notes are on the crystal's structure and ground state.", "A partly filled 5f shell has several states in r²SCAN, and a calculation can end in one that is up to 0.1 eV per atom above the lowest, with another gap and another ranking of the magnetic orders.", "The ground state's moments on uranium are the spins alone, without the orbital moments that spin–orbit coupling brings. The real moments on uranium, and their order, may be quite different, or they may vanish.", "r²SCAN puts the filled 5f levels of uranium too high and the empty ones too low, so the real gap may be much wider than r²SCAN's, as it was by 1.5 to 2 eV in our tests of three dioxides.", "With spin–orbit coupling a gap in r²SCAN+rVV10 is usually too narrow, so it needn't be nearer the real one than the gap without.", "r²SCAN+rVV10 can choose the wrong magnetic order, or give one to a crystal that really has none."], "caution": "Some of these results are doubtful; see the notes after them.", "values": {"refractive_index_at_long_wavelengths": 1.98, "electronic_permittivity": 3.92, "refractive_index_at_589_nm": 2.09, "refractive_index_at_589_nm_by_polarisation": {"across c": 2.25, "along c": 1.72}, "birefringence_at_long_wavelengths": 0.428, "birefringence_at_589_nm": 0.535, "abbe_number": 10, "onset_of_direct_absorption_at_1_per_μm_eV": 3.04, "onset_above_band_gap_eV": 0.33, "onset_of_direct_absorption_at_10_per_μm_eV": 3.39, "direct_absorption_at_589_nm_per_μm": 0, "efficiency_of_an_ideal_solar_cell_0.5_μm_thick_by_direct_absorption_percent": 3.8}, "structure": {"cell": {"a": 9.268, "c": 4.458}, "sites": [["U", "2a", 0, 0, 0], ["Br", "8h", 0.0746, 0.2742, 0], ["F", "2b", 0, 0, 0.5]], "relaxed_in": "r²SCAN+rVV10", "starting_structure": "a calculated one, made by putting other elements into a structure from the Materials Project or the Crystallography Open Database and relaxing it with the learned potential PET-OMat"}, "ground_state": {"method": "r²SCAN+rVV10", "program": "dft", "energy_above_hull_meV_per_atom": 9, "magnetic_order": "antiferromagnetic"}, "notes_on_the_results": {"notes": ["Every transition is moved up by 1.19 eV, which makes the least direct gap 2.78 eV, as in HSE06. The band gap in HSE06 is 2.72 eV, and without phonons nothing is absorbed between the two.", "The transition across r²SCAN+rVV10's least direct gap is forbidden or nearly so: its Kane energy 2|p|²/m is under 0.01 eV. No transition at that point up to 3.0 eV higher has a mean Kane energy of 1 eV.", "Some polarisation reaches 1 per μm at 3.03 eV, and at 3.16 eV all of them do, a spread of 0.13 eV. By axis, it is first reached at 3.03 eV across c and 3.15 eV along c.", "Up to 10 eV, the mean ε₂, smoothed by 0.1 eV, has peaks of 4.0 at 3.5 eV, 4.1 at 4.2 eV, 3.7 at 5.6 eV and 3.5 at 7.3 eV.", "Sunlight (AM1.5G) offers 3.8 mA/cm² above the band gap of 2.72 eV, of which a film 500 nm thick on a mirror, with no reflection at its front, absorbs 1.7 by direct transitions. With only the radiative loss of a perfect absorber with that gap, a film's efficiency would be 3.8%.", "In a magnet one shift for all transitions is crude, and those within an ion's own shell, which colour many such crystals, are missing. Local fields would lower the index and the absorption most for light polarised perpendicular to its chains. With uranium, spin–orbit coupling could lower the edge by anything from almost nothing to about 1.2 eV, and no value from this spectrum is corrected for that. If p, d or f levels of uranium form a band edge, spin–orbit coupling mixes them, which can brighten a weak or forbidden transition, though not one that parity forbids, and can shrink the spread between polarisations. r²SCAN+rVV10 misplaces the f levels of uranium, so the transitions from or to them are unreliable.", "The order of its spins splits polarisations that the given structure makes alike, so the spread of the onsets is unsure, and the birefringence may owe something to that order."]}, "run_times": {"this_property": ["HSE06 single point with band energies, 2 runs (12 atoms, 18 k-points, bands at 7 k-points, spin-polarised): 5.2 to 6.1 min each on 16 vCPUs.", "PBEsol+U single point, 2 runs (12 atoms, 12 k-points, spin-polarised): 11 to 16 s each on 4 vCPUs (Intel Xeon).", "PBEsol+U search for the lowest filling of the orbitals (12 atoms, 12 k-points, spin-polarised, light settings): 41 s on 4 vCPUs (Intel Xeon).", "r²SCAN+rVV10 single point with independent-particle optics, 2 runs (12 atoms, 96 k-points, spin-polarised): 39 s (1 k-point for the optics, 48 empty bands) and 6.9 min (91 empty bands, k·p interpolation between the k-points) on 16 vCPUs (AMD EPYC).", "Together these used 5.1 vCPU-hours."]}}